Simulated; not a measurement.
{"subject": "Segregation of Mg to the coincidence interface of Ru(0001) with N-terminated WC-type TaN(0001)", "series": ["Guests at the coincidence interface of Ru(0001) with N-terminated WC-type TaN(0001), in which the guest changes", "Mg at the interfaces of Ru (hcp), in which the other material or the faces that meet changes"], "method": "Plane-wave PAW r²SCAN, at a cutoff of 510 eV, with no spin–orbit coupling, zero-point energy or entropy. The periodic cell has 187 sites and one guest for every 1.01 nm² of the interface, 10.8 Å from its images. Its size is fixed, and its second interface, whose atoms are held, is 12.3 Å away across the Ru. The learned potential PET-MAD proposed forms at the interface from 27 starts. r²SCAN relaxed 6 of those forms, mostly the likeliest to be lowest. The perfect crystal, in a cell of 96 sites, was searched likewise. The starts had the guest both on sites and in holes, and an atom that it replaces goes to the perfect crystal. A guest beside a vacancy wasn't tried, and a large one may lie lower there. Nor was it tried on the sites of the TaN or inside that, where it may lie lower. Relaxations ran to 0.015 eV/Å, looser than the program's default, on 4 k-points with a Gaussian smearing of 0.25 eV. Each energy is a single point on 25 k-points, at a smearing of 0.15 eV, with a search for lower electronic states, extrapolated to no smearing. In those the program solves a few k-points and interpolates to the rest, which isn't its default, and the search's trials take a coarser mesh. The other cells' meshes are about as dense. The other methods are such single points on r²SCAN's lowest structures, scaled to their own volume of Ru: PBEsol (480 eV, lengths × 0.9954) and RPBE (480 eV, lengths × 1.0116). Neighbours are an element's atoms up to 1.25 times as far as its nearest. A segregation energy is a form's energy less that of the guest's lowest form in the perfect crystal, so a negative one means that the interface binds it. Whether the guest would dissolve or precipitate isn't tested.", "known_errors": "In our tests on 6 cases at interfaces, twice the area moved the lowest segregation energy by 0.04 eV on average (8% of the mean size, and at most 0.11 eV), and the change in the work of separation by 0.07 eV on average (8% of the mean size, and at most 0.18 eV). Harder searches on other potentials found a form over 0.05 eV lower, in the bulk or at the interface, in none of 20 random cases, and on the faces in 4 of 20. None of those tests had a compound wire or SiO2. ", "lab_check": "Too few measurements could be compared to pass or fail our segregation energies at interfaces. Against the only one, a loosely measured enthalpy at Al's interface with Al₂O₃, r²SCAN bound the guest too weakly, by 57% of the measured size.", "clean_interface": {"method": "r²SCAN", "surface_cells_of_wire_and_partner": [16, 13], "angle_between_their_shortest_lattice_vectors_deg": 13.9, "wire_strain_percent": 0, "partner_principal_strains_percent": [2.2, 2.2], "wire_thickness_A": 12.3, "partner_thickness_A": 10.0, "wire_atoms_in_a_full_layer": 16, "wire_atoms_added_at_the_interface": 0, "wires_outer_layers": [{"atoms": 16, "spacing_from_the_partners_first_layer_A": 1.81}], "pairs_across_the_interface": {"Ru-N": {"shortest_A": 1.97, "within_2.6_A": {"pairs_per_nm2": 18.7, "mean_A": 2.11}}, "Ru-Ta": {"shortest_A": 2.98, "within_3.79_A": {"pairs_per_nm2": 35.5, "mean_A": 3.43}}}, "work_of_separation_J_m2": 3.05, "work_of_parting_one_layer_within_the_wire_J_m2": 5.81, "found_by": "learned potentials' searches over translations and the number of the wire's atoms, with the lowest forms relaxed in r²SCAN. The orientation and termination were chosen, and the interface was kept sharp."}, "in_the_perfect_crystal": [{"form": "in place of Ru", "r²SCAN": {"site_without_the_guest": {"neighbours": "12 Ru at a mean 2.67 Å", "Voronoi_volume_A3": 13.5}, "guest_to_neighbours_A": {"Ru": [2.69, 2.69, 2.69, 2.69, 2.69, 2.69, 2.74, 2.74, 2.74, 2.74, 2.74, 2.74]}, "guest_Voronoi_volume_A3": 14.1, "largest_move_of_the_host_A": 0.05, "guest_Bader_charge_e": 1.6}}], "at_the_interface": [{"form": "in place of Ru, 0.9 Å from the plane", "such_places_per_nm2": 2.96, "r²SCAN": {"site_without_the_guest": {"neighbours": "1 N at a mean 2.17 Å and 9 Ru at a mean 2.65 Å", "Voronoi_volume_A3": 12.7}, "guest_off_that_site_A": 0.47, "guest_to_neighbours_A": {"N": [2.09, 2.28, 2.31], "Ru": [2.68, 2.74, 2.75, 2.8, 2.84, 2.85, 2.85, 2.9, 2.9]}, "guest_Voronoi_volume_A3": 12.8, "largest_move_of_the_host_A": 0.23, "guest_Bader_charge_e": 1.67, "segregation_energy_eV": -2.26}}, {"form": "in place of Ru, 0.9 Å from the plane", "such_places_per_nm2": 2.96, "r²SCAN": {"site_without_the_guest": {"neighbours": "1 N at a mean 2.12 Å and 9 Ru at a mean 2.69 Å", "Voronoi_volume_A3": 12.8}, "guest_to_neighbours_A": {"N": [2.12, 2.34, 2.39], "Ru": [2.69, 2.74, 2.78, 2.79, 2.8, 2.8, 2.82, 2.84, 2.88], "Ta": [2.81]}, "guest_Voronoi_volume_A3": 12.9, "largest_move_of_the_host_A": 0.17, "guest_Bader_charge_e": 1.65, "segregation_energy_eV": -2.1}}, {"form": "in place of Ru, 0.8 Å from the plane (the tightest site)", "such_places_per_nm2": 2.96, "r²SCAN": {"site_without_the_guest": {"neighbours": "2 N at a mean 2.23 Å, 9 Ru at a mean 2.69 Å and 3 Ta at a mean 3.49 Å", "Voronoi_volume_A3": 12.6}, "guest_to_neighbours_A": {"N": [2.13, 2.13], "Ru": [2.69, 2.69, 2.77, 2.78, 2.79, 2.8, 2.8, 2.83, 2.89], "Ta": [2.92, 3.55, 3.57]}, "guest_Voronoi_volume_A3": 13.0, "largest_move_of_the_host_A": 0.09, "guest_Bader_charge_e": 1.65, "segregation_energy_eV": -1.88}}, {"form": "in place of Ru, 0.9 Å from the plane", "such_places_per_nm2": 2.96, "r²SCAN": {"site_without_the_guest": {"neighbours": "1 N at a mean 1.99 Å and 9 Ru at a mean 2.66 Å", "Voronoi_volume_A3": 12.8}, "guest_off_that_site_A": 0.32, "guest_to_neighbours_A": {"N": [1.99], "Ru": [2.62, 2.7, 2.72, 2.73, 2.73, 2.76, 2.77, 2.87, 2.87]}, "guest_Voronoi_volume_A3": 13.2, "largest_move_of_the_host_A": 0.26, "guest_Bader_charge_e": 1.64, "segregation_energy_eV": -1.34}}, {"form": "in place of Ru, 0.9 Å from the plane", "such_places_per_nm2": 2.96, "r²SCAN": {"site_without_the_guest": {"neighbours": "1 N at a mean 2.00 Å and 9 Ru at a mean 2.66 Å", "Voronoi_volume_A3": 12.8}, "guest_to_neighbours_A": {"N": [1.97], "Ru": [2.7, 2.71, 2.74, 2.75, 2.75, 2.75, 2.76, 2.83, 2.87]}, "guest_Voronoi_volume_A3": 13.3, "largest_move_of_the_host_A": 0.22, "guest_Bader_charge_e": 1.63, "segregation_energy_eV": -1.23}}, {"form": "in place of Ru, 3.0 Å from the plane (the roomiest site)", "such_places_per_nm2": 2.96, "r²SCAN": {"site_without_the_guest": {"neighbours": "12 Ru at a mean 2.67 Å", "Voronoi_volume_A3": 13.5}, "guest_to_neighbours_A": {"Ru": [2.66, 2.71, 2.71, 2.72, 2.72, 2.72, 2.72, 2.73, 2.74, 2.74, 2.74, 2.75]}, "guest_Voronoi_volume_A3": 14.2, "largest_move_of_the_host_A": 0.12, "guest_Bader_charge_e": 1.6}}], "lowest_form": {"segregation_energy_eV": {"r²SCAN": -2.26, "PBEsol": -2.23, "RPBE": -2.06}, "agreement": "The methods agree on the sign. In r²SCAN, PBEsol and RPBE the interface binds the guest. They span 0.20 eV, or 9% of the largest."}, "cohesion": {"method": "The cell is parted between its two materials by 13 Å of vacuum, with a dipole correction, and relaxed. The change in the work of separation is the guest's energy on the faces less that in its lowest form at the interface (Rice and Wang's measure), so a positive one strengthens it and a negative one embrittles it. This is ideal brittle parting, with no plasticity, and it matters only as far as the guest gathers there. r²SCAN relaxed 5 of the potential's forms on the faces. The two materials stay joined at the cell's second interface.", "lab_check": "This sort missed its lab check, of the sign of a guest's effect on adhesion. With the guest in the lowest form that counted on either face, r²SCAN (in some cases r²SCAN+rVV10) had the right sign in 12 of 13 cases where it lowers a measured adhesion, and in 6 of 11 where it raises one (3 of 11 before we found values on oxides' faces unsound, and stopped counting them). With the guest kept on the wire's face those were 9 of 13 and 9 of 11. Most of the measurements are loose, and a bare face can be far more reactive than a real one.", "doubts": ["Some of these results are doubtful; see the notes after them."], "with_the_guest_on_the_face_of_the_wire": {"form": "in place of Ru, 0.5 Å beyond the outermost plane of the face of Ru", "r²SCAN": {"site_without_the_guest": {"neighbours": "9 Ru at a mean 2.66 Å"}, "guest_off_that_site_A": 0.51, "guest_to_neighbours_A": {"Ru": [2.82, 2.83, 2.83, 2.83, 2.83, 2.83, 2.98, 2.98, 2.99]}, "largest_move_of_the_host_A": 0.08, "guest_Bader_charge_e": 1.51, "change_in_work_function_eV": -0.15, "segregation_energy_eV": -1.67}, "change_in_work_of_separation_eV_per_guest": {"r²SCAN": 0.59, "PBEsol": 0.46, "RPBE": 0.55}, "at_this_coverage": {"r²SCAN": {"J_m2": 0.09, "percent_of_the_clean_work": 3.1}}, "agreement": "The methods agree on the sign. In r²SCAN, PBEsol and RPBE it raises the work of this parting, which isn't the easiest. They span 0.13 eV, or 22% of the largest."}, "with_the_guest_on_the_face_of_the_other_material": {"form": "added, 1.3 Å beyond the outermost plane of the face of TaN", "r²SCAN": {"guest_to_neighbours_A": {"N": [2.01, 2.01, 2.01]}, "largest_move_of_the_host_A": 0.14, "guest_Bader_charge_e": 1.73, "change_in_work_function_eV": -1.72, "segregation_energy_eV": -3.05}, "change_in_work_of_separation_eV_per_guest": {"r²SCAN": -0.79, "PBEsol": -0.78, "RPBE": -0.39}, "at_this_coverage": {"r²SCAN": {"J_m2": -0.12, "percent_of_the_clean_work": -4.1}}, "agreement": "The methods agree on the sign. In r²SCAN, PBEsol and RPBE it lowers the work of separation of the interface. They span 0.40 eV, or 51% of the largest."}, "notes_on_the_results": {"doubts": ["So its faces are metastable, and the value of a guest that disturbs them is unsure by up to about 0.5 eV."]}}, "structure": {"about": "The lowest form at the interface, relaxed in r²SCAN, in Å, from the guest outwards. The interface is normal to z.", "cell": [[10.817, 0.0, 0.0], [-5.409, 9.368, 0.0], [-5.409, 3.123, 22.328]], "atoms": "Mg 0.00 0.00 0.00; N -1.50 0.43 1.39; N 1.43 1.16 1.36; N 0.62 -1.71 1.42; Ru 1.22 -2.35 -0.41; Ru 2.72 0.03 -0.35; Ru 1.38 2.34 -0.39; Ru -2.78 0.12 -0.30; Ru -1.39 2.46 -0.36; Ru 1.27 -0.73 -2.44; Ru -1.51 -2.39 -0.39; Ru -1.42 -0.73 -2.42; Ru -0.06 1.59 -2.42; Ta -1.04 -1.24 2.63; Ta -0.21 1.65 2.61; Ta 1.89 -0.52 2.61; N -2.25 -2.44 1.46; N -0.64 3.34 1.39; N 3.53 -1.01 1.36; Ru 2.63 1.59 -2.46; Ru -0.08 -3.08 -2.49; Ru -2.77 1.59 -2.44; Ta -3.10 0.90 2.63; N -1.43 0.43 4.10; Ta 1.07 -3.38 2.61; Ta 2.67 2.35 2.62; N 0.66 -1.72 4.10; N 1.47 1.16 4.09; Ru -0.09 0.04 -4.53; Ru 3.94 -2.28 -0.34; N -4.36 -0.28 1.38; N -3.57 2.58 1.50; Ru -0.10 -4.64 -0.46; Ru 4.07 2.33 -0.44; Ru 3.99 -0.75 -2.45; Ru -4.05 2.44 -0.43; Ru 2.65 -3.09 -2.48; Ru 1.27 3.96 -2.47; Ru -2.79 -3.08 -2.47; Ru -1.42 3.95 -2.44; Ru -4.13 -0.75 -2.45; N 2.32 4.07 1.47; N 2.71 -3.93 1.47; Ta -3.95 -1.97 2.60; Ta -2.28 3.78 2.63; Ta -1.86 -4.11 2.62; Ta 0.62 4.52 2.61; Ru 2.62 0.04 -4.58; Ru 1.26 -2.30 -4.59; Ru 2.61 -4.57 -0.43; N -2.27 -2.45 4.10; N -0.61 3.31 4.09; Ru 1.26 2.39 -4.57; Ru -1.45 -2.30 -4.59; Ru -1.45 2.39 -4.57; Ru -2.80 0.04 -4.57; Ru 5.41 0.07 -0.38; Ta 3.97 -2.68 2.60; Ta 4.79 0.19 2.60; N 3.57 -1.01 4.08; Ta -1.00 -1.25 5.51; Ta -0.18 1.63 5.51; Ta 1.91 -0.53 5.50; N -4.35 -0.30 4.08; N -3.52 2.58 4.11; N 2.30 4.04 4.10; Ru -5.48 1.60 -2.49; Ru -4.14 3.95 -2.50; N 2.73 -3.89 4.10; Ta -3.09 0.90 5.51; Ru 3.97 -2.29 -4.60; Ru 3.97 2.39 -4.60; Ru -0.10 -4.64 -4.61; Ta 1.08 -3.41 5.50; Ta 2.73 2.35 5.50; N 5.62 -3.18 1.31; Ta -5.20 3.07 2.62; Ru 5.33 -3.08 -2.44; Ru -4.15 2.39 -4.59; Ru 1.23 -0.72 -6.73; Ru -0.11 1.61 -6.71; Ru -1.46 -0.73 -6.72; N -6.48 1.92 1.49; Ru 5.32 0.04 -4.59; Ru 2.61 -4.63 -4.60; Ta -3.92 -1.98 5.50; Ta -2.26 3.79 5.51; N -1.40 0.42 6.92; Ru 6.71 -2.34 -0.35; Ru 5.36 -4.68 -0.31; N 0.68 -1.72 6.90; Ta 0.65 4.51 5.50; N 1.49 1.15 6.92; Ta 3.99 -2.69 5.50; Ru 2.59 1.61 -6.72; Ru -0.12 -3.06 -6.75; Ru -2.81 1.60 -6.72; N -5.59 4.77 1.52; N 5.63 -3.17 4.07; N -2.25 -2.45 6.90; N -0.59 3.30 6.92; Ru 3.95 -0.72 -6.73; N 3.59 -1.01 6.92; Ru 2.59 -3.06 -6.75; N -6.44 1.87 4.10; Ta -6.00 0.19 5.50; Ta -5.17 3.07 5.50; N -3.49 2.57 6.90; N -4.32 -0.31 6.92; Ru -6.84 3.94 -2.51; Ru 5.31 -4.63 -4.59; N -5.59 4.76 4.11; Ru 6.66 -2.30 -4.60; Ta -0.96 -1.25 8.40; Ta -0.15 1.62 8.42; Ta 1.94 -0.52 8.38; Ru 5.30 1.61 -6.75; Ru 1.24 -5.41 -6.77; Ru -0.14 0.06 -8.83; Ta -3.05 0.88 8.38; Ru 5.29 -3.07 -6.74; Ta 1.12 -3.43 8.37; N -2.66 5.47 6.90; Ru 2.58 0.05 -8.85; Ru 1.22 2.39 -8.84; Ru 1.22 -2.28 -8.88; Ru -1.49 2.40 -8.84; Ru -1.50 -2.30 -8.88; Ru -2.85 0.05 -8.85; Ru 8.04 -4.74 -0.43; Ta -2.23 3.76 8.40; Ta -3.90 -1.99 8.39; N 5.65 -3.18 6.92; Ru 6.65 -0.74 -6.73; Ru 3.94 -5.42 -6.73; Ta 0.66 4.51 8.38; N -6.41 1.86 6.90; Ta 4.01 -2.69 8.39; N 0.72 -1.78 9.52; N -1.43 0.37 9.63; N 1.57 1.14 9.63; Ru 3.92 -2.27 -8.89; Ru 3.94 2.39 -8.88; Ru -0.13 -4.63 -8.90; N -5.57 4.75 6.88; N -2.21 -2.47 9.53; Ru -4.18 2.40 -8.88; N -0.59 3.35 9.63; Ta -5.15 3.05 8.37; Ta -5.97 0.18 8.39; Ru 2.57 -4.60 -8.88; N 3.60 -1.00 9.63; Ru 5.29 0.05 -8.88; Ru 8.02 -4.64 -4.60; N -3.53 2.56 9.52; Ta -7.25 5.23 5.50; N -4.30 -0.31 9.63; Ru 6.64 -5.42 -6.74; Ru 7.99 -3.08 -6.75; Ru -0.15 1.62 -10.87; Ru 1.26 -0.66 -10.91; Ru -1.44 -0.77 -10.91; Ru 5.27 -4.62 -8.85; N -2.66 5.45 9.53; Ru 6.62 -2.30 -8.89; Ru 2.57 1.70 -10.91; Ru -2.83 1.54 -10.91; Ru -0.12 -3.07 -10.96; N 5.66 -3.19 9.63; N -6.39 1.88 9.53; Ru 3.93 -0.62 -10.95; N -8.50 4.03 6.90; Ru 2.51 -3.02 -11.02; Ta -8.08 2.36 8.40; N -5.56 4.74 9.47; Ta -7.23 5.24 8.37; Ru 1.19 -5.43 -10.96; Ru 5.32 1.64 -11.02; Ru 5.16 -3.09 -10.95; Ru 9.35 -5.42 -6.77; Ru 3.83 -5.43 -10.91; Ru 7.98 -4.63 -8.88; Ru 6.69 -0.79 -10.95; N -8.46 4.08 9.52; Ru 6.53 -5.39 -10.91; Ru 7.95 -3.12 -11.02; Ru 9.31 -5.38 -10.96"}, "run_times": ["relaxations with the learned potential PET-MAD, which propose the guest's sites, 3 runs (96 to 187 atoms): 184 to 299 s each on 16 vCPUs (AMD EPYC).", "r²SCAN relaxation, 4 runs (96 to 97 atoms): 80 to 413 s each on 8 vCPUs (AMD EPYC, Intel Xeon).", "r²SCAN single point, with a search for lower electronic states, in the DFT code, 2 runs (96 atoms): 664 to 727 s each on 8 vCPUs (AMD EPYC).", "PBEsol stresses of the perfect crystal, for its lattice, in the DFT code (2 atoms): 13 s on 16 vCPUs (AMD EPYC).", "PBEsol single point, with a search for lower electronic states, in the DFT code, 2 runs (96 atoms): 578 to 722 s each on 8 vCPUs (AMD EPYC).", "RPBE stresses of the perfect crystal, for its lattice, in the DFT code (2 atoms): 13 s on 16 vCPUs (AMD EPYC).", "RPBE single point, with a search for lower electronic states, in the DFT code, 2 runs (96 atoms): 450 to 588 s each on 8 vCPUs (AMD EPYC).", "r²SCAN relaxation, 13 runs (187 to 188 atoms): 309 to 1,448 s each on 16 vCPUs (AMD EPYC, Intel Xeon, Intel Xeon 6975P-C, Intel Xeon Platinum 8488C).", "r²SCAN single point, with a search for lower electronic states, in the DFT code, in which at least one calculation stopped for want of memory (187 atoms): 2,341 s on 16 vCPUs (AMD EPYC).", "r²SCAN single point, with a search for lower electronic states, in the DFT code, 2 runs (187 atoms): 135 to 385 s each on one H200.", "r²SCAN single point, with a search for lower electronic states, in the DFT code, 8 runs (187 to 188 atoms): 78 to 404 s each on one H100.", "PBEsol single point, with a search for lower electronic states, in the DFT code, 3 runs (187 to 188 atoms): 48 to 63 s each on one H100.", "PBEsol single point, with a search for lower electronic states, in the DFT code, 2 runs (187 atoms): 44 to 80 s each on one H200.", "RPBE single point, with a search for lower electronic states, in the DFT code, 3 runs (187 to 188 atoms): 48 to 69 s each on one H100.", "RPBE single point, with a search for lower electronic states, in the DFT code, 2 runs (187 atoms): 51 to 85 s each on one H200.", "r²SCAN relaxation (187 atoms): 21 s on one H200.", "r²SCAN relaxation (187 atoms): 34 s on one H100."]}